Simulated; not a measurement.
{"formula": "In3GaSb4", "space_group": "I-42m", "property": "phonon spectrum", "method": {"name": "harmonic phonons by finite displacements in r²SCAN+rVV10", "program": "The DFT code for the forces and phonopy 4.13 for the interpolation, with our own scripts for the force constants and sums", "known_error": "In our tests of r²SCAN on insulators without moments, the highest optical frequency at Γ, without any longitudinal shift, was typically 1.3% from the measured one (91 crystals) and the entropy at 298 K 1.2% (62), with nine in ten within about 6 and 4%, but one soft polar mode was 30% too low."}, "notes": ["The force constants are from frozen waves at 4 distinct wavevectors, on a superlattice that is at least 12 Å across.", "The band gap in r²SCAN+rVV10 is too small for Born charges, so the LO–TO splitting is left out near Γ, and the top of each band of modes may be too low. So may the highest frequency, and any gap between the bands may be too wide or not be real.", "The sums over the modes are given whether or not the crystal survives to each temperature, and leave out anharmonicity and thermal expansion.", "An instability between the calculated wavevectors could be missed, as could a weak one to a uniform strain.", "The Debye temperature is that of a Debye spectrum with the same mean frequency, and can lie far from the usual one, which rests on the sound waves.", "The dispersion's lines are in the reciprocal axes of the conventional cell, and run from Γ up to the wave that doubles the primitive cell. A point with * is interpolated, which is least sure for the lowest branches, and can make a real mode imaginary. Without the LO–TO splitting, its longitudinal modes may be too low at ζ = 0, and any interpolated point is less sure.", "Wavevectors q are in the reciprocal axes of the conventional cell.", "The values leave out spin–orbit coupling.", "The remaining notes are on the crystal's structure and ground state.", "With spin–orbit coupling a gap in r²SCAN+rVV10 is usually too narrow, so it needn't be nearer the real one than the gap without."], "caution": "Some of these results are doubtful; see the notes after them.", "values": {"has_imaginary_modes": false, "highest_frequency_cm-1": 211, "optical_frequencies_at_gamma_cm-1": [41, 41, 56, 60, 65, 65, 133, 135, 144, 144, 149, 162, 174, 174, 176, 179, 179, 186, 202, 202, 207], "frequencies_at_zone_boundary_cm-1": {"q = (1/2, 1/2, 0)": [33, 34, 35, 36, 42, 45, 62, 62, 107, 110, 134, 139, 162, 163, 164, 165, 176, 176, 177, 179, 185, 201, 202, 209], "q = (0, 0, 1)": [38, 38, 39, 40, 40, 45, 46, 46, 87, 92, 147, 151, 161, 161, 171, 173, 173, 176, 176, 179, 186, 201, 201, 211], "q = (1/2, 0, 1/2)": [42, 43, 49, 49, 51, 55, 65, 66, 91, 95, 122, 126, 151, 154, 168, 174, 174, 176, 178, 184, 184, 200, 205, 205]}, "dispersion_cm-1": {"(ζ, 0, 0)": {"ζ = 0": [0, 0, 0, 41, 41, 56, 60, 65, 65, 133, 135, 144, 144, 149, 161, 174, 174, 176, 179, 179, 186, 202, 202, 207], "ζ = 1/4*": [24, 30, 43, 46, 50, 52, 56, 65, 67, 122, 126, 141, 150, 155, 155, 171, 175, 177, 179, 181, 186, 201, 203, 205], "ζ = 1/2*": [40, 46, 46, 47, 52, 61, 63, 65, 86, 105, 111, 134, 144, 161, 166, 172, 176, 177, 178, 183, 185, 200, 204, 205], "ζ = 3/4*": [42, 44, 45, 46, 47, 51, 52, 54, 90, 96, 124, 141, 154, 168, 172, 174, 175, 177, 179, 179, 181, 202, 203, 206], "ζ = 1": [38, 38, 39, 40, 40, 45, 46, 46, 87, 92, 147, 151, 161, 161, 171, 173, 173, 176, 176, 179, 186, 201, 201, 211]}, "(ζ, ζ, 0)": {"ζ = 0": [0, 0, 0, 41, 41, 56, 60, 65, 65, 133, 135, 144, 144, 149, 161, 174, 174, 176, 179, 179, 186, 202, 202, 207], "ζ = 1/8*": [16, 19, 33, 42, 49, 53, 56, 64, 67, 126, 131, 144, 149, 150, 158, 173, 173, 177, 179, 181, 186, 202, 202, 206], "ζ = 1/4*": [29, 38, 42, 46, 48, 58, 59, 61, 67, 123, 130, 136, 151, 157, 157, 173, 174, 176, 178, 183, 185, 202, 204, 204], "ζ = 3/8*": [37, 38, 38, 43, 46, 46, 54, 64, 89, 124, 130, 135, 154, 162, 162, 171, 174, 175, 177, 182, 185, 202, 202, 207], "ζ = 1/2": [33, 34, 35, 36, 42, 45, 62, 62, 107, 110, 134, 139, 162, 163, 164, 165, 176, 176, 177, 179, 185, 201, 202, 209]}, "(0, 0, ζ)": {"ζ = 0": [0, 0, 0, 41, 41, 56, 60, 65, 65, 133, 135, 144, 144, 149, 161, 174, 174, 176, 179, 179, 186, 202, 202, 207], "ζ = 1/4*": [13, 13, 24, 42, 42, 53, 58, 62, 62, 135, 137, 140, 147, 147, 168, 173, 173, 176, 178, 178, 186, 201, 201, 208], "ζ = 1/2*": [24, 24, 44, 44, 45, 47, 54, 54, 54, 125, 139, 143, 153, 153, 172, 173, 173, 177, 177, 180, 183, 201, 201, 209], "ζ = 3/4*": [34, 34, 42, 42, 42, 47, 48, 48, 69, 108, 144, 148, 159, 159, 172, 173, 173, 176, 176, 181, 184, 201, 201, 210], "ζ = 1": [38, 38, 39, 40, 40, 45, 46, 46, 87, 92, 147, 151, 161, 161, 171, 173, 173, 176, 176, 179, 186, 201, 201, 211]}}, "density_of_states": {"bin_width_cm-1": 20, "percent_of_modes": [0, 6, 23, 6, 2, 5, 8, 6, 24, 8, 12]}, "mean_frequency_cm-1": 125, "mean_frequency_by_element_cm-1": {"In": 115, "Ga": 157, "Sb": 124}, "debye_temperature_of_the_mean_frequency_K": 239, "widest_gap_cm-1": 14, "branch_groups": [{"branches": 21, "range_cm-1": [0, 186], "kinetic_energy_percent": {"Sb": 52, "In": 43}}, {"branches": 3, "range_cm-1": [200, 211], "kinetic_energy_percent": {"Ga": 60, "Sb": 38}}], "zero_point_energy_meV_per_atom": 23.2, "vibrational_free_energy_meV_per_atom": {"50 K": 22, "100 K": 15, "200 K": -12, "298 K": -51, "600 K": -213, "1000 K": -487}, "vibrational_entropy_J_per_K_mol_atoms": {"50 K": 7.8, "100 K": 18.1, "200 K": 32.8, "298 K": 42.2, "600 K": 59.3, "1000 K": 72.0}, "isochoric_heat_capacity_J_per_K_mol_atoms": {"50 K": 10.9, "100 K": 18.7, "200 K": 23.0, "298 K": 24.0, "600 K": 24.7, "1000 K": 24.9}, "isochoric_specific_heat_at_298_K_J_per_g_K": 0.213, "mean_on_site_force_constant_N_per_m": {"In": 113, "Ga": 118, "Sb": 136}, "rms_displacement_along_one_axis_at_298_K_Å": {"In": 0.123, "Ga": 0.117, "Sb": 0.111}, "rms_displacement_along_one_axis_at_0_K_Å": {"In": 0.043, "Ga": 0.047, "Sb": 0.04}, "rms_displacement_by_axis_at_298_K_Å": {"In": {"c": 0.123, "perpendicular to c": 0.123}, "Ga": {"c": 0.116, "perpendicular to c": 0.117}, "Sb": {"c": 0.111, "perpendicular to c": 0.111}}}, "structure": {"cell": {"a": 6.419, "c": 12.813}, "sites": [["In", "2a", 0, 0, 0], ["In", "4d", 0, 0.5, 0.25], ["Ga", "2b", 0, 0, 0.5], ["Sb", "8i", 0.2384, 0.2384, 0.3794]], "relaxed_in": "r²SCAN+rVV10", "starting_structure": "a calculated one from the Alexandria database"}, "ground_state": {"method": "r²SCAN+rVV10", "program": "dft", "energy_above_hull_meV_per_atom": 5, "magnetic_order": "none"}, "notes_on_the_results": {"notes": ["With so small a gap the electrons are smeared by 0.15 eV, as a metal's are, which can put some of them across it.", "The zone's boundary is listed only where a wave doubles the cell. The softest mode there has 52% of its kinetic energy on In and 48% on Sb, and moves the atoms mostly perpendicular to c.", "The remaining notes are on the crystal's structure and ground state.", "In r²SCAN+rVV10, a gap as narrow as this crystal's is often half the real one, or less."]}, "run_times": {"this_property": ["r²SCAN+rVV10 single point, 7 runs (8 atoms, 8×8×8 k-mesh): 52 s to 7.5 min each on 4 vCPUs, summing to 16 min.", "r²SCAN+rVV10 single point, 25 runs: from 20 s (8 atoms, 8×8×8 k-mesh) to 2.1 min (16 atoms, 256 k-points) on 16 vCPUs, summing to 26 min.", "r²SCAN+rVV10 single point, 3 runs: from 4 s (8 atoms, 8×8×8 k-mesh) to 5 s (16 atoms, 256 k-points) on one H100 GPU, summing to 13 s.", "phonopy, phonon spectrum and thermal properties from given force constants (8 atoms): 1 s on 4 vCPUs (AMD EPYC).", "phonopy, phonon density of states from given force constants (8 atoms): 2 s on 4 vCPUs (AMD EPYC).", "phonopy, phonon dispersion from given force constants (8 atoms): 2 s on 4 vCPUs (AMD EPYC).", "Together these used 7.9 vCPU-hours and 13 s of an H100."]}}